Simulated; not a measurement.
{"formula": "C13H16N2O3Pd", "space_group": "P-1", "property": "refractive index and optical absorption", "method": {"name": "r²SCAN+rVV10 by independent particles, moved to HSE06's gap, without excitons, local fields, phonons or spin–orbit coupling", "program": "dft", "known_error": "In our tests on three crystals of molecules or rare-gas atoms the refractive index was 6 to 9% too high, partly because their relaxed cells are denser than the measured ones."}, "notes": ["If this gap lies between the filled and the empty d levels of Pd, excitations within that shell can absorb light far below it.", "The onsets rest on HSE06's gap, which is too narrow in such crystals, and leave out excitons, which lower a real edge and so take back much of that error, or reverse it. In our two tests, that gap lay 0.3 and 0.4 eV above the measured edge of absorption.", "Coordinates of k are in the reciprocal axes of the conventional cell.", "The remaining notes are on the crystal's structure and ground state.", "In a crystal of molecules, the gap in r²SCAN+rVV10 was typically 35 to 45% narrower than by G₀W₀ in our tests."], "structure": {"cell": {"a": 7.549, "b": 8.773, "c": 10.55, "alpha": 85.49, "beta": 107.75, "gamma": 109.1}, "sites": [["N", "2i", 0.2003, 0.0539, 0.1725], ["N", "2i", 0.2358, 0.4634, 0.4683], ["H", "2i", 0.0451, 0.618, 0.8542], ["H", "2i", 0.0711, 0.2699, 0.9816], ["H", "2i", -0.0049, 0.3062, 0.5921], ["H", "2i", 0.1126, 0.2837, 0.8235], ["H", "2i", 0.0828, 0.141, 0.5898], ["H", "2i", 0.1322, 0.8495, 0.5327], ["H", "2i", 0.0984, 0.6787, 0.1616], ["H", "2i", 0.2123, 0.5499, 0.988], ["H", "2i", 0.2075, 0.9856, 0.7737], ["H", "2i", 0.2378, 0.5109, 0.5551], ["H", "2i", 0.2592, 0.7564, 0.9608], ["H", "2i", 0.3466, 0.1092, 0.9189], ["H", "2i", 0.3799, 0.7636, 0.5211], ["H", "2i", 0.44, -0.0256, 0.8642], ["H", "2i", 0.4491, 0.0215, 0.6076], ["H", "2i", 0.4753, 0.3818, 0.869], ["Pd", "2i", 0.3115, 0.2986, 0.2327], ["C", "2i", 0.0005, 0.7513, 0.1257], ["C", "2i", 0.0114, 0.2229, 0.5286], ["C", "2i", 0.1116, 0.9193, 0.1518], ["C", "2i", 0.129, 0.3102, 0.4387], ["C", "2i", 0.1984, 0.6386, 0.9102], ["C", "2i", 0.3159, 0.6327, 0.8185], ["C", "2i", 0.3555, 0.058, 0.8308], ["C", "2i", 0.3448, 0.5715, 0.3932], ["C", "2i", 0.3903, 0.526, 0.2857], ["C", "2i", 0.4099, 0.7339, 0.4336], ["C", "2i", 0.4527, 0.1875, 0.7493], ["C", "2i", 0.4918, 0.1472, 0.6374], ["C", "2i", 0.4916, 0.6495, 0.2167], ["O", "2i", 0.1208, 0.2327, 0.3405], ["O", "2i", 0.2329, 0.6032, 0.6978], ["O", "2i", 0.5003, 0.6614, 0.8775]], "relaxed_in": "r²SCAN+rVV10", "starting_structure": "a measured one from the Crystallography Open Database"}, "values": {"refractive_index_at_long_wavelengths": 1.79, "electronic_permittivity": 3.22, "refractive_index_at_589_nm": 1.84, "refractive_index_at_589_nm_by_polarisation": {"at 40° from a": 1.63, "at 21° from c": 1.86, "at 29° from b": 2.01}, "birefringence_at_long_wavelengths": 0.342, "birefringence_at_589_nm": 0.385, "abbe_number": 24, "onset_of_direct_absorption_at_1_per_μm_eV": 4.28, "onset_above_band_gap_eV": 0.15, "onset_of_direct_absorption_at_10_per_μm_eV": 4.69, "direct_absorption_at_589_nm_per_μm": 0, "efficiency_of_an_ideal_solar_cell_0.5_μm_thick_by_direct_absorption_percent": 0.0}, "ground_state": {"method": "r²SCAN+rVV10", "program": "dft", "energy_above_hull_meV_per_atom": 173, "magnetic_order": "none"}, "notes_on_the_results": {"notes": ["Every transition is moved up by 1.11 eV, which makes the least direct gap 4.17 eV, as in HSE06. The band gap in HSE06 is 4.13 eV, and without phonons nothing is absorbed between the two.", "The transition across r²SCAN+rVV10's least direct gap, at the zone-boundary point k = (0, 0, 0.5), is forbidden or nearly so: its Kane energy 2|p|²/m is under 0.01 eV. The first transition at that point whose mean Kane energy is 1 eV or more lies 0.76 eV higher.", "Some polarisation reaches 1 per μm at 4.25 eV, and at 4.58 eV all of them do, a spread of 0.34 eV. The first polarisation lies at 45° from c and the last at 49° from c, 61° apart.", "Up to 11 eV, the mean ε₂, smoothed by 0.1 eV, has 5 peaks, of which the lowest in energy and the most prominent are 4.0 at 5.1 eV, 3.9 at 5.5 eV, 4.1 at 6.5 eV and 2.4 at 9.6 eV.", "The remaining notes are on the crystal's structure and ground state.", "Its volume ends 9% smaller and its cell's b ends 7% shorter than in the measured structure from which it began. The calculation leaves out thermal and zero-point expansion."]}, "run_times": {"this_property": ["HSE06 single point with band energies (70 atoms, 12 k-points, bands at 7 k-points): 54 s on 32 vCPUs (Intel Xeon).", "r²SCAN+rVV10 single point with independent-particle optics (70 atoms, 36 k-points, 283 bands, k·p interpolation between the k-points): 2.9 min on 16 vCPUs (Intel Xeon).", "r²SCAN+rVV10 single point with independent-particle optics (70 atoms, 36 k-points, 1 k-point for the optics, 105 empty bands): 64 s on 16 vCPUs (Intel Xeon).", "Together these used 92 vCPU-minutes."]}}